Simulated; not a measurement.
{"formula": "LaSeF", "space_group": "P6_3/mmc", "property": "self-trapping of a carrier as a small polaron", "of": {"carrier": "electron"}, "method": {"name": "r²SCAN supercell at one k-point, searched from several distortions in PBEsol, with the carrier's self-interaction avoided by taking its energy from an orbital of the distorted, neutral cell and its forces from a run with a twentieth of it", "program": "VASP 6.6.1, with our DFT code for the permittivities", "known_error": "In 34 cases in oxides and halides, of which only three were free holes, it agreed with measurement on whether a carrier traps itself."}, "notes": ["The remaining notes are on the crystal's structure and ground state.", "The gap in r²SCAN is typically 20 to 30% too narrow, by our tests."], "caution": "Some of these results are doubtful; see the notes after them.", "values": {"trapping_energy_eV": 0.0}, "structure": {"cell": {"a": 4.223, "c": 8.247}, "sites": [["La", "2c", "1/3", "2/3", 0.25], ["Se", "2a", 0, 0, 0], ["F", "2d", "1/3", "2/3", 0.75]], "relaxed_in": "r²SCAN", "starting_structure": "a calculated one from the Materials Project"}, "ground_state": {"method": "r²SCAN", "program": "our DFT code", "energy_above_hull_meV_per_atom": 0, "magnetic_order": "none"}, "notes_on_the_results": {"notes": ["The supercell has 48 atoms, and its images lie 11.0 Å apart. In that cell, at one mean-value k-point, away from Γ, VASP relaxed two starting distortions with PBEsol, in which none bound the electron, and then the likeliest of them with r²SCAN. In r²SCAN, at that k-point, the undistorted cell's lowest empty orbital is 89% on La and 11% on Se, counting only what lies within spheres about the atoms, which would miss much of it if it is s-like.", "No self-trapped electron was found. From the likeliest starting structure it spread too far to count as localised in both functionals, even when the forces that it exerts on the atoms were artificially increased. So the trapping energy is given as 0. A large polaron, wider than the cell, isn't ruled out.", "A starting distortion around a single atom was calculated for La, and for no other element. Much of the conduction-band bottom lies on La, whose 4f levels r²SCAN puts too low, so the result is less certain than usual.", "The remaining notes are on the crystal's structure and ground state.", "Only estimates put some other structures of this formula higher, so one may still be lower. They rest partly on a stored DFT result in our DFT code's r²SCAN+D4, shifted by a fit to the scale of our DFT code's r²SCAN, and partly on structures that a learned potential relaxed, and DFT didn't."]}, "run_times": {"this_property": ["Our DFT code, r²SCAN single point (6 atoms, 108 k-points): 6 s on 4 vCPUs (AMD EPYC).", "Our DFT code, r²SCAN DFPT Γ-point phonons, permittivity and Born charges with their ground state (6 atoms, 196 k-points, further k-points of its own for the field's response): 24 s on 16 vCPUs (AMD EPYC).", "pydefect, finite-size charge corrections, 2 runs: 2 s each on 4 vCPUs (AMD EPYC)."]}}